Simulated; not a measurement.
{"formula": "Cs3Tl2NpCl9", "space_group": "P-3m1", "property": "electric field gradients and quadrupole couplings", "method": {"name": "r²SCAN+U (U = 1 eV on Np)", "program": "dft", "known_error": "In our tests on 74 crystals, none a known magnet or with a U, 83 quadrupole couplings lay typically 10% from the measured ones, but small ones can be far off, and in four salts with nearly degenerate d orbitals Fe's Mössbauer splittings were mostly 1.6 to 3 times too large."}, "notes": ["The gradients are for atoms at rest. Vzz is the tensor's principal value of largest size. A coupling is the size of eQVzz/h, for the isotope's tabulated quadrupole moment Q (Stone, IAEA, INDC(NDS)-0833, 2021). A site's number counts its element's sites in the structure's order.", "Spin–orbit coupling is left out, which can move the gradients at and beside Tl and Np. In our tests it moved some heavy elements' by next to nothing, and Bi's in Bi₂Se₃ by over half.", "We haven't compared a gradient at Tl with measurement, so the known error doesn't cover it.", "The gradients are those of the magnetic state, whose order, uneven filling of the orbitals or slight distortion can give a site a gradient or an asymmetry that the structure's symmetry forbids. Where it makes a site's atoms differ, the largest is given. An NQR line leaves out the hyperfine field of that order, which would split it.", "The remaining notes are on the crystal's structure and ground state.", "The ground state's moments on neptunium are the spins alone, without the orbital moments that spin–orbit coupling brings. The real moments on neptunium, and their order, may be quite different, or they may vanish.", "r²SCAN+U can choose the wrong magnetic order, or give one to a crystal that really has none."], "caution": "The crystal's structure or ground state is in some doubt; see the notes after the results.", "values": {"sites": {"Cs1": {"Vzz_1e21_V_per_m2": 1.01, "asymmetry": 0.0, "isotope": "133Cs", "quadrupole_coupling_size_MHz": 0.084, "highest_NQR_line_MHz": 0.018}, "Cs2": {"Vzz_1e21_V_per_m2": -1.99, "asymmetry": 0.0, "isotope": "133Cs", "quadrupole_coupling_size_MHz": 0.165, "highest_NQR_line_MHz": 0.035}, "Tl": {"Vzz_1e21_V_per_m2": -2.3, "asymmetry": 0.0}, "Np": {"Vzz_1e21_V_per_m2": null}, "Cl1": {"Vzz_1e21_V_per_m2": 4.16, "asymmetry": 0.06, "Vzz_axis": "towards a neighbouring Tl", "isotope": "35Cl", "quadrupole_coupling_size_MHz": 8.22, "highest_NQR_line_MHz": 4.11}, "Cl2": {"Vzz_1e21_V_per_m2": 4.83, "asymmetry": 0.05, "Vzz_axis": "towards a neighbouring Np", "isotope": "35Cl", "quadrupole_coupling_size_MHz": 9.54, "highest_NQR_line_MHz": 4.77}}}, "structure": {"cell": {"a": 8.275, "c": 10.026}, "sites": [["Cs", "1a", 0, 0, 0], ["Cs", "2d", "1/3", "2/3", 0.2618], ["Tl", "2d", "1/3", "2/3", 0.8283], ["Np", "1b", 0, 0, 0.5], ["Cl", "3e", 0.5, 0, 0], ["Cl", "6i", 0.1465, 0.8535, 0.6547]], "relaxed_in": "r²SCAN+U (U = 1 eV on Np)", "starting_structure": "a calculated one from the Alexandria database"}, "ground_state": {"method": "r²SCAN+U", "program": "dft", "energy_above_hull_meV_per_atom": 49, "magnetic_order": "antiferromagnetic"}, "notes_on_the_results": {"notes": ["In 10²¹ V/m², Vzz comes out as −7.61 (asymmetry 0.00) at Np. That isn't given as a value, since the f shell may be partly filled, and this calculation can't be relied on for which of its orbitals are filled.", "By Löwdin's projections, Cl1's p orbital along the axis of Vzz holds 1.75 electrons, and the two across it 1.88 each on average; Cl2's p orbital along the axis of Vzz holds 1.70 electrons, and the two across it 1.85 each on average. These counts move charge from anions to cations, so they compare only between sites with like neighbours, and to about 0.03 electron. In our tests an imbalance of under 0.2 electron followed the gradient poorly.", "The remaining notes are on the crystal's structure and ground state.", "The spins lie 8.3 Å or more apart and hardly couple, so they would be paramagnetic at all but the lowest temperatures.", "The electrons with a U may settle in several states, and this is the lowest that a search found in this cell."]}, "run_times": {"this_property": ["r²SCAN+U single point with electric field gradients (30 atoms, 72 k-points, spin-polarised): 79 s on 16 vCPUs (Intel Xeon).", "r²SCAN+U single point (30 atoms, 72 k-points, spin-polarised): 1.8 min on 16 vCPUs (Intel Xeon).", "Together these used 50 vCPU-minutes."]}}